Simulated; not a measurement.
{"formula": "Sc2TiCo2", "space_group": "C2/c", "property": "altermagnetism and spin splitting", "method": {"name": "r²SCAN", "program": "The DFT code and BoltzTraP2 26.3.1", "known_error": "Its classing of a given order agreed with a second analysis for all 137 antiferromagnets in our tests, and r²SCAN overstated the largest splitting by 40% in the one metal that we set against photoemission (Yang et al., arXiv:2405.12575)."}, "notes": ["The remaining notes are on the crystal's structure and ground state.", "r²SCAN puts the magnetic metals Cr, Fe and Co too low in energy beside many of their compounds, so one that has been made can seem unstable, most of all where that element is among its competing phases."], "caution": "The crystal's structure or ground state is in some doubt; see the notes after the results.", "values": {"is_altermagnet": true, "largest_spin_moment_within_a_sphere_μB": 0.17, "wave_type": "d", "mean_splitting_in_the_top_1_eV_of_filled_states_eV": 0.029, "mean_splitting_in_the_bottom_1_eV_of_empty_states_eV": 0.021, "largest_splitting_in_those_filled_states_eV": 0.148, "largest_spin_polarisation_of_a_current_percent": null, "is_clearly_below_other_sorts_of_order": false, "best_other_order_less_best_altermagnet_meV_per_magnetic_atom": -1.8}, "structure": {"cell": {"a": 9.123, "b": 5.215, "c": 7.107, "beta": 102.73}, "sites": [["Sc", "8f", 0.1468, 0.136, 0.1458], ["Ti", "4e", 0, 0.6106, 0.25], ["Co", "8f", 0.1407, 0.3519, 0.4995]], "relaxed_in": "r²SCAN", "starting_structure": "a calculated one from the Alexandria database"}, "ground_state": {"method": "r²SCAN", "program": "dft", "energy_above_hull_meV_per_atom": 120, "magnetic_order": "antiferromagnetic", "kind_of_order_is_decided_in_this_method": false}, "notes_on_the_results": {"notes": ["In the calculated order, spins are parallel out to 3.00 Å, and opposed in all of the Co–Co pairs at 3.87 Å and in all at 3.89 Å. The real crystal's pattern can be another.", "It is an altermagnet, of d-wave type. No translation or inversion takes one spin's atoms to the other's, but a twofold rotation does. So the two spins' bands are split, with a sign that changes across two surfaces through Γ. Of the orders that were searched, the best that isn't an altermagnet lies within 4 meV per Co of it, which is too close to rank. An order that alternates from cell to cell is no altermagnet. For each of the 5 distinct ways to double the cell, the one that is most like this order was also run, with no atom moved from this order's own relaxed structure. The lowest of those, which alternates across the (001) planes, lies within 4 meV per Co of it, which is too close to rank. The energy that is given for the best other order counts the lowest of the doubled cells too.", "The splittings leave out spin–orbit coupling, and are between each band and the same band of the other spin at its k-point. A mean splitting is over a mesh of 1,009 k-points that is skewed to keep off the planes where symmetry allows no splitting. The largest splitting found in the top 1 eV of the filled states is 0.15 eV, between −1.05 and −0.90 eV from the Fermi level, at a point near k = (0.41, 0.19, 0.36). Bands are paired in order of energy, which understates a splitting where they cross. By BoltzTraP2, at 300 K and with one relaxation time for both spins, a current is polarised by 1% at most, which is less than the k-mesh resolves. Here k is in the reciprocal axes of the conventional cell.", "The remaining notes are on the crystal's structure and ground state.", "The magnetic order is undecided, since the lowest states are too close to rank with confidence. DFT often gives a metal weak moments that the real one lacks, so this one's may not be real."]}, "run_times": {"this_property": ["r²SCAN single point with band energies (10 atoms, 576 k-points, bands at 504 k-points, spin-polarised): 75 s on 16 vCPUs (AMD EPYC).", "BoltzTraP2, band interpolation and Boltzmann transport for one spin (10 atoms, 10 bands, 642 irreducible k-points): 5 s on 16 vCPUs (AMD EPYC).", "r²SCAN single point, 8 runs (spin-polarised): from 37 s (10 atoms, 240 k-points) to 1.9 min (20 atoms, 120 k-points) on 16 vCPUs (AMD EPYC), summing to 9.7 min.", "Together these used 2.9 vCPU-hours."]}}